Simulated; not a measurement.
{"formula": "Rb2Li2US4", "space_group": "C2/m", "property": "band gap", "method": {"name": "HSE06, without phonons or spin–orbit coupling", "program": "dft", "known_error": "We have no test on such magnets, and in our tests on four magnetic dioxides of actinides HSE06 missed the measured gap by 0.3 eV on average."}, "notes": ["Whether the gap is direct is judged in the zone of the magnetic cell, which is 4 times as large as the crystal's primitive cell and folds its bands.", "Spin–orbit coupling, which is left out, splits a partly filled f shell, and may change this gap markedly.", "The remaining notes are on the crystal's structure and ground state.", "A partly filled 5f shell has several states in r²SCAN, and a calculation can end in one that is up to 0.1 eV per atom above the lowest, with another gap and another ranking of the magnetic orders.", "The ground state's moments on uranium are the spins alone, without the orbital moments that spin–orbit coupling brings. The real moments on uranium, and their order, may be quite different, or they may vanish.", "r²SCAN puts the filled 5f levels of uranium too high and the empty ones too low, so the real gap may be much wider than r²SCAN's.", "r²SCAN+rVV10 can choose the wrong magnetic order, or give one to a crystal that really has none."], "structure": {"cell": {"a": 14.838, "b": 4.121, "c": 7.611, "beta": 109.72}, "sites": [["Rb", "4i", 0.1376, 0, 0.5626], ["Li", "4i", 0.3182, 0, 0.0128], ["U", "2a", 0, 0, 0], ["S", "4i", 0.1927, 0, 0.1587], ["S", "4i", 0.4823, 0, 0.2259]], "relaxed_in": "r²SCAN+rVV10", "starting_structure": "a calculated one from the Alexandria database"}, "values": {"band_gap_eV": 2.86, "gap_type": "indirect, but nearly direct", "least_direct_gap_eV": 2.89, "band_gap_with_spin_orbit_eV": null}, "ground_state": {"method": "r²SCAN+rVV10", "program": "dft", "energy_above_hull_meV_per_atom": 0, "band_gap_eV": 0.99, "band_gap_with_spin_orbit_eV": 0.81, "magnetic_order": "antiferromagnetic"}, "notes_on_the_results": {"notes": ["HSE06 with spin–orbit coupling isn't set up here for magnets. The change that the coupling makes in r²SCAN+rVV10 would leave a gap of 2.68 eV, but what it does to this partly filled shell there needn't hold in HSE06."]}, "run_times": {"this_property": ["HSE06 single point with band energies, with its SCF unconverged, 2 runs (36 atoms, 9 k-points, bands at 7 k-points, spin-polarised): 3.4 to 5.4 min each on 32 vCPUs (Intel Xeon).", "PBEsol+U single point, 2 runs (36 atoms, 4 k-points, spin-polarised): 69 s to 14 min each on 4 vCPUs (Intel Xeon).", "PBEsol+U search for the lowest filling of the orbitals (36 atoms, 4 k-points, spin-polarised, light settings): 22 min on 4 vCPUs (Intel Xeon).", "HSE06 single point with band energies (36 atoms, 9 k-points, bands at 7 k-points, spin-polarised): 22 min on 32 vCPUs (AMD EPYC).", "Together these used 19 vCPU-hours."]}}